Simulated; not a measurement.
{"formula": "Ti6CrRu5", "space_group": "Immm", "property": "Bader charges", "method": {"name": "r²SCAN, with Bader's analysis of the density", "program": "our DFT code", "known_error": "In our tests on over 100 crystals, our DFT code's and VASP's mean charges of an element differed by 0.01 e in the median, and by about 0.3 e at most, in perchlorates, where our DFT code's match a calculation with all the electrons."}, "notes": ["Sites are numbered by element in the order of the structure's list, and are given only where an element's atoms differ by 0.05 e or more.", "A Bader charge is not an oxidation state: in a salt it's usually smaller, and in an alloy it also counts how the atoms share the space.", "Our own script averages the atoms' charges, and gives any maximum of the density on a bond between two like atoms of a non-metal or metalloid to those atoms.", "Electrons between the atoms, as in an electride, count as an atom's unless the density has a maximum there.", "The remaining notes are on the crystal's structure and ground state.", "r²SCAN puts the magnetic metals Cr, Fe and Co too low in energy beside many of their compounds, so one that has been made can seem unstable, most of all where that element is among its competing phases.", "r²SCAN can give a metal moments that are too large, or that the real one lacks, and can choose the wrong order."], "values": {"mean_charges_e": {"Ti": 1.38, "Cr": -0.3, "Ru": -1.59}, "charges_of_unlike_sites_e": {"Ru1": -1.69, "Ru2": -1.7, "Ru3": -1.43}, "mean_basin_volumes_Å3": {"Ti": 9.4, "Cr": 14.7, "Ru": 20.3}}, "structure": {"cell": {"a": 4.341, "b": 6.125, "c": 13.004}, "sites": [["Ti", "4g", 0, 0.2501, 0], ["Ti", "8l", 0, 0.2498, 0.333], ["Cr", "2b", 0, 0.5, 0.5], ["Ru", "2c", 0.5, 0.5, 0], ["Ru", "4i", 0, 0, 0.1652], ["Ru", "4j", 0.5, 0, 0.333]], "relaxed_in": "r²SCAN", "starting_structure": "a calculated one from the Alexandria database"}, "ground_state": {"method": "r²SCAN", "program": "our DFT code", "energy_above_hull_meV_per_atom": 22, "magnetic_order": "ferromagnetic"}, "run_times": {"this_property": ["Our DFT code, r²SCAN single point with Bader charges (12 atoms, 512 k-points, spin-polarised): 49 s on 16 vCPUs (AMD EPYC)."]}}